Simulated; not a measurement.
{"material": "amorphous SiO₂/largely crystalline HfO₂ with an oxide layer of 50% La and 50% Na, at 10.9×10¹⁴ cations/cm²", "family": "thinner and thicker dipole layers between amorphous silica and largely crystalline hafnia", "design": {"dopant": "Na", "codopant": "La", "share": 50, "cations": 12}, "added_cations_1e14_per_cm2": {"La": 5.44, "Na": 5.44}, "method": "Learned potentials made this structure. NEP89 quenched the two films, and PET-MAD relaxed them, and then, with every mass set to 25 u, melted the middle of the stack at 5000 K, held it at 3200 K for 4.5 ps, cooled it to 1400 K in 9 ps and then to 100 K, and relaxed it. r²SCAN at 500 eV (PAW, Γ point, dipole correction) then relaxed it for up to 12 steps, towards 0.12 eV/Å. Atoms tagged 0 stayed where the potentials put them, and those tagged 2 moved as one body. The undoped stacks' and crystalline oxides' values were calculated beforehand in the DFT code, with the same PAW files. A threshold shift is the vacuum step of a blank, which is the same stack with a layer of HfO₂, less this stack's. The blank's layer has as many cations as this one. What HSE06 adds to the blank is taken from a blank with eight. No cell was tested for whether bonds still join the silica to the hafnia.", "check_against_measurements": "At this dose the method failed its check. With La, Al and Y, mean shifts from the blank were 0.37 V off, where predicting no shift gives 0.29, though the three came out in the measured order. From the stack with no layer, which wasn't the check's zero, they were 0.20 V off. The measured values were interpolated or scaled from other doses, and the other elements and quantities are unchecked at this one. Measured with La alone, in other stacks: −55 mV for each 10¹⁴/cm² (Suarez-Segovia et al., IEEE Electron Device Letters), and −0.35 V from a cap of unknown dose (Sato et al., VLSI Symposium 2008). No measured shift was compared for Na.", "limits": "There is no silicon channel, gate metal or fixed charge, and the layer was put at the interface by hand. The potentials have no explicit long-range electrostatics. PET-MAD's energies favour large dipoles more than r²SCAN's do, so it probably exaggerates differences between layers. The slab's free faces can set its gap. The melt's height is fixed by an assumed volume for each oxide, which the added thickness mostly repeats.", "note": "This is one small glass. Its step scatters from glass to glass by 0.6 to 1.2 V, depending on the layer, so only the mean of many is a prediction. A state's shares are as the DFT code divides it among the atoms, and another division would give other shares.", "zero_of_the_shifts": "The blank only adds HfO₂ to HfO₂, which should shift nothing, yet its vacuum step lies 0.41 ± 0.05 V from that of the stack with no layer, for an unknown cause. So the zero of these shifts is unsure by about that much, and those from the blank were mostly more negative than the measured ones.", "threshold_shift_of_all_cells_V": {"mean": -1.613, "standard_error": 0.081, "cells": 126, "mean_from_the_stack_with_no_layer": -1.198}, "r2SCAN": {"vacuum_step_hafnia_less_silica_eV": 0.872, "slab_gap_eV": 3.398, "highest_filled_state_shares": {"Si": 0.0, "O": 0.95, "Hf": 0.05, "La": 0.0, "Na": 0.0}, "lowest_empty_state_shares": {"Si": 0.23, "O": 0.68, "Hf": 0.0, "La": 0.01, "Na": 0.08}, "threshold_shift_V": -3.1, "largest_force_left_eV_per_angstrom": 0.046, "dopants": {"La": {"effective_coordination_number": 5.56, "oxygen_bond_angstrom": 2.443, "share_of_its_oxygens_on_Si": 0.57, "share_of_its_oxygens_on_Hf": 0.57}, "Na": {"effective_coordination_number": 4.36, "oxygen_bond_angstrom": 2.399, "share_of_its_oxygens_on_Si": 0.84, "share_of_its_oxygens_on_Hf": 0.24}}, "Si_O_Si_bridges": 38, "oxygens_on_one_Si": 20, "O_O_bonds": 0}, "structure_from_the_learned_potentials": {"cell_angstrom": [10.5, 10.5, 30.0], "elements": "Si O O O O O O Si O Si O O Si O Si Si O O O O O O O Si O Si Si Si O Si O O Si O Si O O O Si Si O O O O O O Si Si O O O O O O Si Si O O O O O Si Si O O O O Si O Si O Si O Hf Hf O Hf Hf Hf O O Hf Hf O O Hf Hf O Hf O O O O O O O Hf O Hf Hf O O O Hf O O O O O O Hf O O Hf O O O Hf O O O Hf O O O Hf O Hf O O O O O O O Hf Hf O Hf Hf O O O O La La O La O O O Na La O Na Na Na La O O O Na Na O La O O O", "tags": "000101010101000101100110101010011100000101101001111000110010110010111110122221212221221211212122211112212211221111111222222112211121212112212111111111111111111111111111", "positions_angstrom": [[4.192, 7.309, 6.312], [10.113, 2.678, 6.988], [5.676, 0.878, 5.19], [4.035, 5.031, 12.321], [7.445, 2.252, 6.695], [1.736, 2.23, 11.061], [2.158, 2.069, 6.466], [6.616, 9.131, 11.29], [2.629, 6.923, 6.084], [3.136, 7.516, 16.194], [1.363, 6.406, 8.412], [1.583, 5.769, 10.963], [7.486, 5.762, 8.646], [6.693, 7.176, 8.533], [5.198, 10.013, 6.009], [8.661, 0.227, 9.822], [8.448, 8.192, 6.445], [7.773, 5.131, 10.073], [9.512, 6.44, 12.92], [10.499, 6.681, 6.045], [5.989, 3.708, 5.322], [3.831, 3.392, 9.977], [1.428, 8.455, 10.253], [3.377, 1.341, 7.262], [10.072, 8.774, 12.134], [1.363, 6.176, 6.785], [8.956, 10.292, 16.421], [5.959, 2.256, 6.072], [5.928, 9.242, 12.704], [1.162, 3.162, 7.148], [6.44, 9.789, 7.03], [8.563, 3.478, 11.905], [1.023, 6.849, 9.968], [10.178, 0.096, 10.322], [8.837, 1.728, 7.293], [5.156, 6.067, 5.952], [8.263, 9.516, 8.848], [6.666, 4.734, 7.692], [5.213, 7.354, 9.15], [6.878, 3.256, 15.699], [4.788, 8.552, 5.406], [7.45, 0.08, 10.921], [4.793, 5.962, 9.926], [4.737, 2.256, 7.172], [7.742, 7.932, 11.39], [1.644, 3.34, 8.704], [6.424, 5.077, 6.098], [9.266, 7.394, 11.672], [7.949, 9.808, 17.613], [7.252, 3.07, 17.284], [3.648, 4.09, 16.535], [8.926, 6.031, 7.963], [8.643, 1.626, 8.9], [3.774, 10.405, 6.678], [1.568, 1.493, 12.582], [7.36, 4.462, 11.552], [4.245, 7.67, 7.909], [7.83, 5.786, 5.597], [5.469, 8.605, 10.189], [1.404, 4.589, 6.461], [5.845, 2.166, 15.139], [0.632, 9.549, 11.171], [8.938, 6.659, 6.452], [8.978, 0.225, 6.68], [4.307, 7.343, 17.446], [2.813, 1.052, 8.759], [9.884, 6.93, 10.242], [2.544, 2.437, 9.714], [0.184, 2.025, 13.173], [4.539, 4.607, 10.874], [5.95, 3.742, 11.058], [8.029, 9.513, 7.238], [8.16, 6.502, 20.213], [9.523, 1.449, 24.383], [4.275, 9.282, 23.282], [0.776, 7.843, 24.807], [6.024, 1.447, 24.384], [1.091, 2.832, 19.376], [9.523, 6.698, 24.382], [2.918, 2.121, 20.161], [2.525, 8.166, 22.99], [7.773, 9.285, 23.286], [2.525, 6.695, 24.379], [2.289, 4.493, 18.871], [0.771, 5.403, 24.749], [0.774, 4.032, 23.281], [9.437, 5.084, 20.664], [7.769, 5.405, 24.756], [2.369, 0.269, 20.612], [3.602, 6.662, 14.9], [7.775, 2.597, 24.81], [8.386, 3.134, 15.079], [6.024, 2.918, 22.994], [3.102, 9.102, 15.954], [7.775, 7.847, 24.81], [4.274, 7.844, 24.808], [7.773, 4.035, 23.284], [1.811, 6.801, 16.875], [7.827, 8.356, 19.155], [6.084, 0.148, 20.648], [0.936, 9.367, 21.186], [2.524, 2.915, 22.989], [4.272, 2.594, 24.808], [4.311, 8.345, 19.258], [7.769, 0.156, 24.758], [9.512, 0.196, 22.799], [5.805, 9.643, 18.831], [5.758, 5.074, 18.65], [0.777, 2.594, 24.807], [2.52, 0.191, 22.797], [2.489, 5.322, 20.681], [7.701, 4.175, 21.187], [6.138, 7.775, 15.513], [9.31, 3.153, 17.133], [2.922, 7.148, 20.111], [4.212, 9.75, 20.998], [10.114, 4.806, 16.317], [0.775, 9.282, 23.282], [9.523, 8.17, 22.994], [6.019, 0.195, 22.798], [0.771, 0.153, 24.751], [4.274, 4.033, 23.281], [2.521, 5.441, 22.797], [2.495, 9.428, 18.951], [7.684, 9.483, 20.935], [6.024, 6.695, 24.383], [6.018, 5.444, 22.796], [6.216, 5.473, 20.555], [9.802, 8.313, 18.844], [0.841, 3.958, 21.149], [4.275, 0.152, 24.754], [7.612, 6.985, 17.649], [6.025, 8.168, 22.995], [0.853, 0.881, 19.351], [9.512, 5.445, 22.797], [0.992, 8.11, 19.721], [1.766, 4.71, 16.631], [9.524, 2.92, 22.994], [2.524, 1.446, 24.381], [6.029, 6.236, 16.905], [4.274, 5.402, 24.753], [3.948, 1.022, 17.176], [1.064, 2.833, 17.325], [6.055, 1.88, 19.94], [5.737, 10.226, 16.236], [9.982, 4.26, 13.82], [9.663, 1.217, 16.822], [3.955, 3.538, 14.331], [0.56, 6.362, 20.526], [9.688, 3.743, 19.082], [4.347, 4.576, 21.058], [2.141, 6.22, 13.073], [1.73, 0.295, 16.904], [5.786, 7.392, 20.145], [8.344, 1.395, 13.408], [9.891, 7.145, 16.866], [10.413, 4.037, 10.432], [4.618, 2.903, 18.473], [6.949, 5.484, 12.684], [1.71, 4.462, 14.63], [2.835, 1.754, 13.509], [6.188, 2.676, 9.126], [9.018, 8.619, 14.228], [6.255, 4.776, 15.488], [5.515, 7.045, 13.503], [7.938, 10.441, 15.153], [1.596, 10.404, 12.108], [10.22, 9.33, 16.075]]}, "structure_after_r2SCAN": {"cell_angstrom": [10.5, 10.5, 30.0], "elements": "Si O O O O O O Si O Si O O Si O Si Si O O O O O O O Si O Si Si Si O Si O O Si O Si O O O Si Si O O O O O O Si Si O O O O O O Si Si O O O O O Si Si O O O O Si O Si O Si O Hf Hf O Hf Hf Hf O O Hf Hf O O Hf Hf O Hf O O O O O O O Hf O Hf Hf O O O Hf O O O O O O Hf O O Hf O O O Hf O O O Hf O O O Hf O Hf O O O O O O O Hf Hf O Hf Hf O O O O La La O La O O O Na La O Na Na Na La O O O Na Na O La O O O", "tags": "000101010101000101100110101010011100000101101001111000110010110010111110122221212221221211212122211112212211221111111222222112211121212112212111111111111111111111111111", "positions_angstrom": [[4.192, 7.309, 6.312], [10.113, 2.678, 6.988], [5.676, 0.878, 5.19], [4.018, 4.997, 12.269], [7.445, 2.252, 6.695], [1.74, 2.217, 11.048], [2.158, 2.069, 6.466], [6.599, 9.132, 11.284], [2.629, 6.923, 6.084], [3.082, 7.389, 16.137], [1.363, 6.406, 8.412], [1.522, 5.701, 10.935], [7.486, 5.762, 8.646], [6.693, 7.176, 8.533], [5.198, 10.013, 6.009], [8.671, 0.222, 9.826], [8.448, 8.192, 6.445], [7.784, 5.138, 10.064], [9.521, 6.433, 12.885], [10.499, 6.681, 6.045], [5.989, 3.708, 5.322], [3.843, 3.38, 9.932], [1.435, 8.411, 10.254], [3.377, 1.341, 7.262], [10.032, 8.78, 12.079], [1.363, 6.176, 6.785], [8.932, 10.161, 16.364], [5.959, 2.256, 6.072], [5.878, 9.25, 12.676], [1.162, 3.162, 7.148], [6.44, 9.789, 7.03], [8.557, 3.433, 11.844], [0.993, 6.819, 9.967], [10.206, 0.072, 10.256], [8.837, 1.728, 7.293], [5.156, 6.067, 5.952], [8.263, 9.516, 8.848], [6.666, 4.734, 7.692], [5.213, 7.354, 9.15], [6.838, 3.135, 15.6], [4.788, 8.552, 5.406], [7.453, 0.074, 10.913], [4.793, 5.954, 9.899], [4.737, 2.256, 7.172], [7.71, 7.92, 11.375], [1.644, 3.34, 8.704], [6.424, 5.077, 6.098], [9.238, 7.385, 11.644], [7.915, 9.667, 17.538], [7.179, 2.895, 17.181], [3.619, 4.036, 16.48], [8.926, 6.031, 7.963], [8.643, 1.626, 8.9], [3.774, 10.405, 6.678], [1.556, 1.455, 12.559], [7.366, 4.437, 11.526], [4.245, 7.67, 7.909], [7.83, 5.786, 5.597], [5.464, 8.626, 10.155], [1.404, 4.589, 6.461], [5.833, 2.066, 14.957], [0.63, 9.521, 11.141], [8.938, 6.659, 6.452], [8.978, 0.225, 6.68], [4.237, 7.207, 17.378], [2.813, 1.052, 8.759], [9.858, 6.946, 10.207], [2.548, 2.434, 9.708], [0.151, 1.971, 13.105], [4.554, 4.587, 10.836], [5.96, 3.726, 11.004], [8.029, 9.513, 7.238], [8.077, 6.349, 20.12], [9.451, 1.288, 24.29], [4.203, 9.121, 23.189], [0.704, 7.682, 24.714], [5.952, 1.286, 24.291], [1.001, 2.68, 19.299], [9.451, 6.537, 24.289], [2.837, 1.957, 20.041], [2.453, 8.005, 22.897], [7.701, 9.124, 23.192], [2.452, 6.534, 24.286], [2.205, 4.351, 18.785], [0.699, 5.242, 24.656], [0.702, 3.871, 23.188], [9.364, 4.943, 20.577], [7.697, 5.244, 24.663], [2.286, 0.116, 20.537], [3.56, 6.554, 14.826], [7.703, 2.436, 24.716], [8.356, 3.038, 15.001], [5.952, 2.757, 22.901], [3.027, 8.968, 15.879], [7.703, 7.686, 24.717], [4.201, 7.682, 24.715], [7.7, 3.874, 23.19], [1.751, 6.671, 16.801], [7.768, 8.209, 19.079], [6.024, -0.003, 20.564], [0.872, 9.191, 21.093], [2.452, 2.754, 22.896], [4.2, 2.433, 24.715], [4.246, 8.212, 19.198], [7.697, -0.005, 24.665], [9.44, 0.035, 22.705], [5.758, 9.482, 18.742], [5.713, 4.932, 18.571], [0.704, 2.433, 24.714], [2.447, 0.03, 22.704], [2.412, 5.181, 20.596], [7.636, 4.03, 21.1], [6.065, 7.666, 15.464], [9.245, 3.02, 17.063], [2.846, 6.982, 19.978], [4.141, 9.595, 20.906], [10.068, 4.689, 16.268], [0.702, 9.121, 23.188], [9.451, 8.009, 22.901], [5.947, 0.034, 22.705], [0.699, -0.008, 24.658], [4.202, 3.872, 23.188], [2.448, 5.28, 22.703], [2.433, 9.301, 18.866], [7.617, 9.323, 20.847], [5.952, 6.534, 24.29], [5.946, 5.283, 22.703], [6.152, 5.335, 20.486], [9.737, 8.121, 18.752], [0.766, 3.8, 21.057], [4.202, -0.009, 24.66], [7.521, 6.839, 17.568], [5.953, 8.007, 22.901], [0.74, 0.741, 19.318], [9.44, 5.284, 22.704], [0.93, 7.955, 19.615], [1.716, 4.585, 16.597], [9.452, 2.758, 22.901], [2.452, 1.285, 24.288], [5.943, 6.084, 16.848], [4.202, 5.24, 24.659], [3.934, 0.921, 17.086], [1.011, 2.693, 17.242], [6.007, 1.722, 19.859], [5.724, 10.127, 16.182], [9.954, 4.218, 13.808], [9.615, 1.093, 16.765], [3.941, 3.49, 14.293], [0.492, 6.219, 20.449], [9.608, 3.611, 18.989], [4.274, 4.416, 20.952], [2.125, 6.113, 13.04], [1.701, 0.177, 16.838], [5.7, 7.243, 20.089], [8.286, 1.322, 13.384], [9.795, 7.001, 16.783], [10.438, 3.944, 10.488], [4.548, 2.795, 18.453], [6.951, 5.458, 12.651], [1.665, 4.368, 14.578], [2.824, 1.692, 13.478], [6.195, 2.541, 9.178], [9.105, 8.546, 14.179], [6.217, 4.655, 15.411], [5.48, 7.025, 13.464], [7.938, 10.31, 15.079], [1.598, 10.373, 12.068], [10.21, 9.213, 16.037]]}, "run_times": ["melt and quench of 2 cells with the learned potential PET-MAD, 64 runs (168 atoms): 3,001 to 10,819 s each on 4 vCPUs (AMD EPYC, Intel Xeon).", "r²SCAN relaxation, 126 runs (168 atoms): 140 to 1,086 s each on 16 vCPUs (AMD EPYC, Intel Xeon).", "HSE06 single point, 4 runs (168 atoms): 629 to 934 s each on 16 vCPUs (AMD EPYC, Intel Xeon)."]}